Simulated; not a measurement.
{"formula": "Cs2RbHg2F7", "space_group": "I4/mmm", "property": "band gap", "method": {"name": "HSE06, without phonons or spin–orbit coupling, but for the values that name the coupling", "program": "dft", "known_error": "In our tests on 150 semiconductors to which it gave 1 to 4 eV, HSE06 missed the measured gap by 0.3 eV on average, and was up to about 1 eV too narrow in ionic ones."}, "notes": ["HSE06's band edges were sought on its k-mesh, at points where the ground state's bands lie at or near their edges, and where its own levels pointed to a narrower gap. So a place that symmetry doesn't fix is usually taken from those bands, and is only rough.", "The change that spin–orbit coupling makes to the gap is from HSE06 made self-consistent with it.", "In our tests on 16 gaps under 4 eV, HSE06 with the coupling was 0.2 eV narrower than measured on average, and it can be 1 eV narrower in an ionic crystal.", "Coordinates of k are in the reciprocal axes of the conventional cell."], "structure": {"cell": {"a": 4.594, "c": 23.45}, "sites": [["Cs", "4e", 0, 0, 0.1822], ["Rb", "2a", 0, 0, 0], ["Hg", "4e", 0, 0, 0.4037], ["F", "2b", 0, 0, 0.5], ["F", "4e", 0, 0, 0.3076], ["F", "8g", 0, 0.5, 0.0914]], "relaxed_in": "r²SCAN", "starting_structure": "a calculated one from the Alexandria database"}, "values": {"band_gap_eV": 3.07, "gap_type": "indirect", "valence_top_at": "zone-boundary point k = (0.5, 0.5, 0)", "conduction_bottom_at": "Γ", "least_direct_gap_eV": 4.72, "least_direct_gap_at": "near k = (0.19, 0, 0)", "band_gap_with_spin_orbit_eV": 2.95, "least_direct_gap_with_spin_orbit_eV": 4.59}, "ground_state": {"method": "r²SCAN", "program": "dft", "energy_above_hull_meV_per_atom": 7, "band_gap_eV": 1.87, "band_gap_with_spin_orbit_eV": 1.75, "magnetic_order": "none"}, "run_times": {"this_property": ["HSE06 single point with band energies, 2 runs (12 atoms): 11 s (25 k-points, bands at 2 k-points) and 16 s (49 k-points, bands at 6 k-points) on 16 vCPUs (AMD EPYC).", "HSE06+SOC single point with band energies (12 atoms, 25 k-points, bands at 2 k-points): 60 s on 16 vCPUs (AMD EPYC).", "Together these used 23 vCPU-minutes."]}}